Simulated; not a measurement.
{"formula": "W2C", "space_group": "Pbcn", "property": "surface energy and work function", "of": {"face": "(0 1 0)", "termination": "W2C, with W2C at 1.55 Å beneath it as cut"}, "method": {"name": "r²SCAN on a slab", "program": "dft", "known_error": "In our r²SCAN tests, work functions were 0.2 eV too low on average and up to 0.7 (37 faces of 16 crystals), and five elements' mean surface energies within 21% of measurement; compounds' are untested."}, "notes": ["The surface stress is rough: in our test on one face of a metal, it went from 0.8 to 1.9 N/m with the mesh and the thickness.", "The cut breaks 48.9 W–W (2.88 to 3.04 Å) and 16.3 W–C (2.11 Å) bonds per nm², for the two new faces together.", "The slab is bare and stoichiometric. A learned potential (PET-OMat) chose its cut and starting positions, from which r²SCAN relaxed it. A reconstruction may have been missed, and no other thickness was tried.", "The values leave out spin–orbit coupling."], "structure": {"cell": {"a": 4.717, "b": 6.081, "c": 5.205}, "sites": [["W", "8d", 0.2443, 0.1236, 0.081], ["C", "4c", 0, 0.379, 0.25]], "relaxed_in": "r²SCAN", "starting_structure": "a calculated one from the Materials Project", "slab": {"atoms": 24, "thickness_A": 12.2, "surface_cell": {"a": 4.72, "b": 5.2, "gamma": 90.0}}}, "values": {"surface_energy_J_per_m2": 3.5, "work_function_eV": 4.65, "tensile_surface_stress_averaged_over_directions_N_per_m": 1.2, "outer_atoms_move_out_from_slab_middle_A": {"C": 0.12, "W": -0.14}}, "measured": ["Measured on W2C (phase not stated): work function 4.58 eV (Richardson value, A = 190 A/cm2K2, thermionic emission).", "Measured on W2C (phase not stated): work function 4.58 eV (thermionic emission).", "Measured on W2C (phase not stated): work function 4.58 eV (Richardson constant 190 A/cm2K2)."], "ground_state": {"method": "r²SCAN", "program": "dft", "energy_above_hull_meV_per_atom": 110, "magnetic_order": "none"}, "notes_on_the_results": {"notes": ["Another cut of this face gives 3.24 J/m²."]}, "run_times": {"this_property": ["The learned potential PET-OMat, screening and relaxations of candidate slabs, 3 runs (at most 112 atoms): from 42 s (1 face) to 3.3 min (14 faces) on 16 vCPUs, summing to 4.8 min.", "r²SCAN relaxation in a fixed cell, 6 runs (cell with vacuum): from 56 s (24 atoms, 56 k-points, 5 steps) to 12 min (48 atoms, 30 k-points, 7 steps) on 16 vCPUs (AMD EPYC), summing to 33 min.", "r²SCAN single point, 11 runs: from 10 s (12 atoms, 1,452 k-points) to 1.8 min (48 atoms, 54 k-points, cell with vacuum) on 16 vCPUs, summing to 8.1 min.", "Together these used 12 vCPU-hours.", "These runs were for 6 cuts of its faces together."]}}